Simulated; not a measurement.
{"formula": "Ba3ZnO4", "space_group": "R-3c", "property": "Seebeck coefficient against doping and temperature", "of": {"carriers": "electrons"}, "method": {"name": "Boltzmann equation at a constant relaxation time, on HSE06's bands with spin–orbit coupling, as our own script fitted them to its levels and r²SCAN's", "program": "The DFT code and BoltzTraP2 26.3.1"}, "notes": ["BoltzTraP2 interpolated the bands from 92 k-points that symmetry leaves distinct, and misses further points near the edges by about 1 meV.", "Each mass is that of one parabolic band with as many electrons and the same conductivity or Seebeck coefficient.", "The values without an axis are for grains of all orientations side by side.", "While one sign of carrier conducts, the coefficient depends on how the relaxation time changes with energy, and not on its length. The second set of values has scattering in proportion to the density of states, which in doped crystals missed measurements by more, nearly always falling short, and sometimes had the wrong sign.", "The highest power factor is sought among the dopings of 10¹⁷ to 10²¹ per cm³ that give the coefficient the carriers' own sign, and leave the Fermi level within 0.5 eV of the gap.", "Doping only moves the Fermi level in the static crystal's bands, which is crude at 10²¹ per cm³. Phonon drag and polarons are left out, and whether the crystal can be so doped or so heated isn't calculated.", "The remaining notes are on the crystal's structure and ground state.", "The gap in r²SCAN is typically 20 to 30% too narrow, by our tests."], "caution": "Some of these results are doubtful; see the notes after them.", "structure": {"cell": {"a": 7.904, "c": 16.534}, "sites": [["Ba", "18e", 0.4118, 0, 0.25], ["Zn", "6a", 0, 0, 0.25], ["O", "6b", 0, 0, 0], ["O", "18e", 0.7624, 0, 0.25]], "relaxed_in": "r²SCAN", "starting_structure": "a calculated one, made by putting other elements into a structure from the Materials Project or the Crystallography Open Database and relaxing it with the learned potential PET-OMat"}, "values": {"net_doping_per_cm3": [1e+18, 1e+19, 1e+20, 1e+21], "seebeck_coefficient_microvolt_per_K": {"300 K": [-556, -358, -168, -39], "600 K": [-632, -434, -239, -74], "900 K": [-677, -478, -282, -102]}, "seebeck_coefficient_with_scattering_by_density_of_states_microvolt_per_K": {"300 K": [-516, -320, -143, -25], "600 K": [-600, -402, -210, -49], "900 K": [-643, -445, -249, -71]}, "seebeck_coefficient_by_axis_microvolt_per_K": {"a": {"300 K": [-556, -358, -166, -36], "600 K": [-628, -430, -234, -70], "900 K": [-671, -473, -276, -97]}, "c": {"300 K": [-556, -359, -175, -50], "600 K": [-648, -450, -256, -87], "900 K": [-695, -497, -301, -114]}}, "conductivity_over_relaxation_time_1e18_per_ohm_m_s": {"300 K": [0.03, 0.3, 3.0, 28], "600 K": [0.03, 0.29, 2.9, 27], "900 K": [0.029, 0.29, 2.8, 26]}, "conductivity_over_relaxation_time_by_axis_1e18_per_ohm_m_s": {"a": {"300 K": [0.037, 0.37, 3.6, 31], "600 K": [0.035, 0.35, 3.5, 30], "900 K": [0.033, 0.33, 3.3, 29]}, "c": {"300 K": [0.018, 0.17, 1.7, 21], "600 K": [0.018, 0.18, 1.9, 21], "900 K": [0.019, 0.19, 1.9, 21]}}, "fermi_level_above_the_conduction_band_bottom_eV": {"300 K": [-0.1, -0.04, 0.03, 0.24], "600 K": [-0.26, -0.14, -0.01, 0.23], "900 K": [-0.43, -0.25, -0.06, 0.22]}, "conductivity_mass_in_electron_masses": {"300 K": [0.93, 0.93, 0.94, 1.0], "600 K": [0.95, 0.96, 0.96, 1.0], "900 K": [0.99, 0.99, 0.99, 1.1]}, "seebeck_mass_in_electron_masses": {"300 K": [1.6, 1.6, 1.6, 1.3], "600 K": [1.5, 1.5, 1.4, 1.3], "900 K": [1.4, 1.4, 1.4, 1.2]}, "highest_power_factor_over_relaxation_time_1e10_W_per_m_K2_s": {"300 K": 8.5, "600 K": 20, "900 K": 32}, "doping_at_that_power_factor_per_cm3": {"300 K": 1e+20, "600 K": 3e+20, "900 K": 4e+20}, "seebeck_coefficient_at_that_power_factor_microvolt_per_K": {"300 K": -150, "600 K": -154, "900 K": -160}, "gap_of_these_bands_eV": 3.46}, "ground_state": {"method": "r²SCAN", "program": "dft", "energy_above_hull_meV_per_atom": 27, "magnetic_order": "none"}, "notes_on_the_results": {"notes": ["The bands are r²SCAN's, corrected by a fit to HSE06's own levels at 34 k-points. Near the edges the fit misses a point that is left out of it by about 4 meV, on average.", "The bands have a gap of 3.46 eV, against a gap of 2.51 eV in r²SCAN with spin–orbit coupling.", "Within 0.3 eV of their bottom, the conduction bands have minima at a point near k = (0, 0, 0.65) (2 valleys). Here k is in the reciprocal axes of the conventional cell. Valleys with a barrier of under 15 meV between them count as one."], "on_the_method": {"known_error": "In our only tests with gaps over 1 eV in r²SCAN, on three oxides and TiCoSb, whose gaps reach 2.2 eV, it fell short of all 14 measured coefficients, typically by a third."}}, "run_times": {"this_property": ["r²SCAN+SOC single point with band energies, 4 runs (16 atoms, 50 k-points): from 13 s (bands at 4 k-points) to 45 s (bands at 84 k-points) on 16 vCPUs (AMD EPYC), summing to 91 s.", "Gaussian-process model of a hybrid's correction to the bands, 3 runs: 1 to 2 s each on 4 vCPUs (Intel Xeon), summing to 4 s.", "HSE06+SOC single point with band energies, 2 runs (16 atoms, 16 k-points, light settings): 3.4 min (bands at 12 k-points) and 4.2 min (bands at 18 k-points) on 16 vCPUs (AMD EPYC).", "BoltzTraP2, band interpolation and Boltzmann transport (16 atoms, 13 bands, 92 irreducible k-points): 4 s on 4 vCPUs (Intel Xeon).", "BoltzTraP2, band interpolation and search for valleys (16 atoms, 13 bands, 92 irreducible k-points): 2 s on 4 vCPUs (Intel Xeon).", "Together these used 2.5 vCPU-hours."]}}